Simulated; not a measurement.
{"formula": "Rb3Ac2ScTe6", "space_group": "C2/m", "property": "relaxed structure and formation energy", "method": {"name": "r²SCAN+rVV10", "program": "dft", "known_error": "On compounds with a large volume per atom in our tests, it missed measured formation enthalpies by 0.06 eV per atom and volumes by 1.7% on average."}, "notes": ["A learned potential took the relaxation's first steps, and DFT finished it. No distortion of lower symmetry was looked for, except any that an order of spins or orbitals brings, so the crystal may be unstable against one.", "The values with spin–orbit coupling rest on a further run, with no atom moved. All the others leave it out.", "The hull is built from a list of measured and predicted phases of these elements, in the same method. Most of those were relaxed by a learned potential and then loosely by DFT, which in a few left the potential's cell as it was.", "In our tests the cohesive energies of 22 transition metals missed by 0.4 eV per atom on average, and a compound carries its elements' errors in proportion.", "A label such as Rb1 counts that element's sites, in the structure's order.", "The formation energy is relative to bcc Rb, hcp Sc (ferromagnetic in r²SCAN+rVV10, unlike the real metal; the moments lower that metal by about 40 meV per Sc atom), fcc Ac and trigonal Te.", "Our list of phases has no other structure of this formula, so none was compared.", "Actinium has no stable isotope, so this crystal is radioactive.", "The gap in r²SCAN+rVV10 is typically 20 to 30% too narrow, by our tests.", "With spin–orbit coupling a gap in r²SCAN+rVV10 is usually too narrow, so it needn't be nearer the real one than the gap without."], "structure": {"cell": {"a": 8.1, "b": 14.032, "c": 8.857, "beta": 107.88}, "sites": [["Rb", "2a", 0, 0, 0], ["Rb", "4g", 0, 0.3256, 0], ["Sc", "2d", 0, 0.5, 0.5], ["Ac", "4h", 0, 0.1657, 0.5], ["Te", "4i", 0.2661, 0, 0.7091], ["Te", "8j", 0.221, 0.3474, 0.7061]], "relaxed_in": "r²SCAN+rVV10", "before_relaxation": {"source": "a calculated one from the Alexandria database", "space_group": "C2/m", "cell": {"a": 8.157, "b": 14.135, "c": 8.993, "beta": 107.75}, "sites": [["Rb", "2a", 0, 0, 0], ["Rb", "4g", 0, 0.3277, 0], ["Sc", "2d", 0, 0.5, 0.5], ["Ac", "4h", 0, 0.166, 0.5], ["Te", "4i", 0.2643, 0, 0.7044], ["Te", "8j", 0.2203, 0.3473, 0.7033]]}}, "values": {"formation_energy_eV_per_atom": -1.636, "energy_above_hull_meV_per_atom": 30, "cohesive_energy_eV_per_atom": 4.09, "band_gap_eV": 1.79, "gap_is_direct": false, "least_direct_gap_eV": 2.13, "density_g_per_cm3": 5.27, "volume_Å3_per_atom": 39.92, "magnetic_order": "none", "formation_energy_with_spin_orbit_eV_per_atom": -1.63, "band_gap_with_spin_orbit_eV": 1.51, "least_direct_gap_with_spin_orbit_eV": 1.91, "dimensions_of_bonding": 3, "is_polar": false, "nearest_neighbours_Å": {"Sc–Te": 3.02, "Ac–Te": 3.32, "Rb–Te": 3.58}, "neighbours": {"Rb1": "6 Te (4 at 3.58 and 2 at 3.83 Å) [RbTe₆ octahedron, angles 73 to 107°]", "Rb2": "6 Te (2 at 3.60, 2 at 3.64 and 2 at 3.76 Å) [RbTe₆ octahedron, angles 72 to 103°]", "Sc": "6 Te (4 at 3.02 and 2 at 3.03 Å) [ScTe₆ octahedron]", "Ac": "6 Te at 3.32 Å [AcTe₆ octahedron, angles 80 to 95°]", "Te1": "1 Sc at 3.03 Å, 2 Ac at 3.32 Å and 3 Rb (2 at 3.64 and 1 at 3.83 Å)", "Te2": "1 Sc at 3.02 Å, 2 Ac at 3.32 Å and 3 Rb (1 at 3.58, 1 at 3.60 and 1 at 3.76 Å)"}, "lowest_mixture_of_other_formulas": [{"formula": "RbAcTe2", "space_group": "R-3m", "share_of_atoms": 0.667, "formation_energy_eV_per_atom": -1.763, "structure_is_by_analogy": true}, {"formula": "RbScTe2", "space_group": "R-3m", "share_of_atoms": 0.333, "formation_energy_eV_per_atom": -1.474, "structure_is_by_analogy": true}], "energy_above_that_mixture_meV_per_atom": 30}, "notes_on_the_results": {"notes": ["Through its 6 Te, Sc shares edges with 6 Ac. Through its 6 Te, Ac shares edges with 3 Sc and 3 Ac. That count leaves out Rb.", "No moments survive from a start with parallel spins.", "The band gap is indirect, from Γ to the zone-boundary point k = (0, 1, 0). The least direct gap lies at the zone-boundary point k = (0.5, 0.5, −0.5). Here k is in the reciprocal axes of the conventional cell."]}, "run_times": {"relaxation_and_ground_state": ["The learned potential PET-MAD, first guess at the structure, which DFT may not use (12 atoms): 18 s on 4 vCPUs (Intel Xeon).", "r²SCAN+rVV10 single point, 2 runs (12 atoms): 41 s (18 k-points) and 2.4 min (3×3×3 k-mesh, spin-polarised) on 4 vCPUs (Intel Xeon).", "r²SCAN+rVV10 relaxation, 2 runs (12 atoms): 94 s (3×3×3 k-mesh, 9 steps) and 2.1 min (100 k-points, 2 steps) on 16 vCPUs (Intel Xeon).", "r²SCAN+rVV10 single point with band energies, 2 runs (12 atoms, 3×3×3 k-mesh): 32 s (bands at 45 k-points) and 35 s (bands at 65 k-points) on 16 vCPUs (Intel Xeon).", "r²SCAN+rVV10 single point with band energies (12 atoms, 3×3×3 k-mesh, bands at 15 k-points): 66 s on 4 vCPUs (Intel Xeon).", "r²SCAN+rVV10+SOC single point with band energies, 2 runs (12 atoms, 18 k-points): 2.0 min (bands at 10 k-points) and 20 min (with a search for the band edges over many further k-points) on 16 vCPUs (Intel Xeon).", "Together these used 7.5 vCPU-hours."]}}